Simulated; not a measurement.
{"formula": "RaUO3", "space_group": "Imma", "property": "electric field gradients and quadrupole couplings", "method": {"name": "r²SCAN+U (U = 1 eV on uranium)", "program": "dft", "known_error": "In our tests on 74 crystals, none a known magnet or with a U, 83 quadrupole couplings lay typically 10% from the measured ones, but small ones can be far off, and in four salts with nearly degenerate d orbitals Fe's Mössbauer splittings were mostly 1.6 to 3 times too large."}, "notes": ["The gradients are for atoms at rest. Vzz is the tensor's principal value of largest size. A coupling is the size of eQVzz/h, for the isotope's tabulated quadrupole moment Q (Stone, IAEA, INDC(NDS)-0833, 2021). A site's number counts its element's sites in the structure's order.", "Spin–orbit coupling is left out, which can move the gradients at and beside U. In our tests it moved some heavy elements' by next to nothing, and Bi's in Bi₂Se₃ by over half.", "We haven't compared a gradient at Ra with measurement, so the known error doesn't cover it.", "The gradients are those of the magnetic state, whose order, uneven filling of the orbitals or slight distortion can give a site a gradient or an asymmetry that the structure's symmetry forbids. Where it makes a site's atoms differ, the largest is given. An NQR line leaves out the hyperfine field of that order, which would split it.", "The remaining notes are on the crystal's structure and ground state.", "Nearly all the compounds of Ra from which the hull is built are copies of like elements' compounds, so a missing competing phase is likelier than usual.", "The ground state's moments on uranium are the spins alone, without the orbital moments that spin–orbit coupling brings. The real moments on uranium, and their order, may be quite different, or they may vanish.", "In our tests on UO₂, CeO₂ and CeF₃, the gap in r²SCAN+U was about 1 to 3 eV too narrow (against the measured gaps in Chen and Kaltsoyannis, J. Phys. Chem. C 126, 11426, 2022; Lukens et al., Chemical Science, 2023; and Itoh et al., Journal of Luminescence, 2009).", "With spin–orbit coupling a gap in r²SCAN+U is usually too narrow, so it needn't be nearer the real one than the gap without.", "r²SCAN+U can choose the wrong magnetic order, or give one to a crystal that really has none."], "caution": "Some of these results are doubtful; see the notes after them.", "values": {"sites": {"Ra": {"Vzz_1e21_V_per_m2": -11.2, "asymmetry": 0.76}, "U": {"Vzz_1e21_V_per_m2": null}, "O1": {"Vzz_1e21_V_per_m2": -1.49, "asymmetry": 0.43, "Vzz_axis": "along b (towards a neighbouring U)", "isotope": "17O", "quadrupole_coupling_size_MHz": 0.923, "highest_NQR_line_MHz": 0.268}, "O2": {"Vzz_1e21_V_per_m2": -1.57, "asymmetry": 0.12, "Vzz_axis": "towards a neighbouring U", "isotope": "17O", "quadrupole_coupling_size_MHz": 0.97, "highest_NQR_line_MHz": 0.29}}}, "structure": {"cell": {"a": 6.305, "b": 8.909, "c": 6.392}, "sites": [["Ra", "4e", 0, 0.25, 0.4934], ["U", "4a", 0, 0, 0], ["O", "4e", 0, 0.25, 0.938], ["O", "8g", 0.25, 0.0371, 0.25]], "relaxed_in": "r²SCAN+U (U = 1 eV on uranium)", "starting_structure": "a guess, made by putting other elements into another crystal's structure, with its cell estimated from like compounds, by learned potentials and a fit to DFT's volumes"}, "ground_state": {"method": "r²SCAN+U", "program": "dft", "energy_above_hull_meV_per_atom": 0, "magnetic_order": "antiferromagnetic"}, "notes_on_the_results": {"notes": ["In 10²¹ V/m², Vzz comes out as +3.19 (asymmetry 0.90) at U. That isn't given as a value, since the f shell may be partly filled, and this calculation can't be relied on for which of its orbitals are filled.", "By Löwdin's projections, O1's p orbital along the axis of Vzz holds 1.60 electrons, and the two across it 1.64 each on average; O2's p orbital along the axis of Vzz holds 1.60 electrons, and the two across it 1.64 each on average. These counts move charge from anions to cations, so they compare only between sites with like neighbours, and to about 0.03 electron. In our tests an imbalance of under 0.2 electron followed the gradient poorly.", "Where the asymmetry is near 1, Vzz's sign and axis say little.", "The remaining notes are on the crystal's structure and ground state.", "The crystal's relaxation began in space group Pnma with 20 atoms in the primitive cell, and ended within 0.03 Å of the higher symmetry of space group Imma.", "The electrons with a U may settle in several states, and this is the lowest that a search found in this cell."]}, "run_times": {"this_property": ["r²SCAN+U single point with electric field gradients (20 atoms, 120 k-points, spin-polarised): 1.8 min on 16 vCPUs (Intel Xeon).", "r²SCAN+U single point (20 atoms, 120 k-points, spin-polarised): 92 s on 16 vCPUs (Intel Xeon).", "Together these used 53 vCPU-minutes."]}}